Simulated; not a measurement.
{"formula": "MgPd7As2", "space_group": "I4/mmm", "property": "relaxed structure and formation energy", "method": {"name": "r²SCAN", "program": "dft", "known_error": "On compounds other than oxides and halides in our tests, it missed measured formation enthalpies by 0.06 eV per atom and volumes by 1.6% on average. Its competing phases and elements may have used any of our builds. Put on one zero, their energies agreed within 0.13 meV per atom in nine of ten, but about one magnetic run in fifty ended in another state."}, "notes": ["A learned potential took the relaxation's first steps, and DFT finished it. No distortion of lower symmetry was looked for, except any that an order of spins or orbitals brings, so the crystal may be unstable against one.", "The hull is built from a list of measured and predicted phases of these elements, in the same method. Most of those were relaxed by a learned potential and then loosely by DFT, which in a few left the potential's cell as it was.", "In our tests the cohesive energies of 22 transition metals missed by 0.4 eV per atom on average, and a compound carries its elements' errors in proportion.", "The states at the Fermi level are averaged over about 0.1 eV.", "A label such as Pd1 counts that element's sites, in the structure's order.", "The formation energy is relative to hcp Mg, fcc Pd (ferromagnetic in r²SCAN, unlike the real metal; the moments lower that metal by about 10 meV per Pd atom) and black As (not its usual form).", "Our list of phases has no other structure of this formula, so none was compared."], "structure": {"cell": {"a": 4.004, "c": 20.066}, "sites": [["Mg", "2a", 0, 0, 0], ["Pd", "2b", 0, 0, 0.5], ["Pd", "4d", 0, 0.5, 0.25], ["Pd", "8g", 0, 0.5, 0.0986], ["As", "4e", 0, 0, 0.3302]], "relaxed_in": "r²SCAN", "before_relaxation": {"source": "a calculated one from the Alexandria database", "space_group": "I4/mmm", "cell": {"a": 4.037, "c": 20.276}, "sites": [["Mg", "2a", 0, 0, 0], ["Pd", "2b", 0, 0, 0.5], ["Pd", "4d", 0, 0.5, 0.25], ["Pd", "8g", 0, 0.5, 0.0986], ["As", "4e", 0, 0, 0.3297]]}}, "values": {"formation_energy_eV_per_atom": -0.468, "energy_above_hull_meV_per_atom": 13, "cohesive_energy_eV_per_atom": 4.08, "band_gap_eV": 0.0, "states_at_fermi_level_per_eV_per_atom": 0.3, "unenhanced_sommerfeld_coefficient_mJ_per_K2_per_mol_of_atoms": 0.72, "density_g_per_cm3": 9.49, "volume_Å3_per_atom": 16.08, "magnetic_order": "none", "dimensions_of_bonding": 3, "is_polar": false, "nearest_neighbours_Å": {"Pd–As": 2.46, "Mg–Pd": 2.81, "Pd–Pd": 2.81}, "neighbours": {"Mg": "12 Pd (8 at 2.81 and 4 at 2.83 Å) [cuboctahedron]", "Pd1": "8 Pd at 2.81 Å and 4 Mg at 2.83 Å [cuboctahedron]", "Pd2": "4 As at 2.57 Å and 6 Pd (4 at 2.83 and 2 at 3.04 Å) [PdAs₄ tetrahedron, angles 102 to 113°]", "Pd3": "2 As at 2.46 Å (109° apart), 2 Mg at 2.81 Å and 7 Pd (2 at 2.81, 4 at 2.83 and 1 at 3.04 Å)", "As": "8 Pd (4 at 2.46 and 4 at 2.57 Å) [AsPd₈ cube]"}, "lowest_mixture_of_other_formulas": [{"formula": "MgPd5As", "space_group": "P4/mmm", "share_of_atoms": 0.7, "formation_energy_eV_per_atom": -0.526, "structure_is_by_analogy": true}, {"formula": "Pd7As3", "space_group": "R-3", "share_of_atoms": 0.273, "formation_energy_eV_per_atom": -0.376, "structure_is_by_analogy": true}, {"formula": "PdAs2", "space_group": "Pa-3", "share_of_atoms": 0.027, "formation_energy_eV_per_atom": -0.345, "structure_is_from": "the Materials Project"}], "energy_above_that_mixture_meV_per_atom": 13}, "notes_on_the_results": {"notes": ["Through its 4 As, Pd2 shares edges with 6 Pd, and corners with 16 Pd (Pd–As–Pd 102 to 177°). Through its 2 As, Pd3 shares an edge with 1 Pd, and corners with 12 Pd (Pd–As–Pd 70 to 177°). That count leaves out Mg.", "The relaxed crystal is itself among the listed phases, one from Alexandria.", "No lower state came from starting with parallel or opposed spins."]}, "run_times": {"relaxation_and_ground_state": ["The learned potential PET-MAD, first guess at the structure, which DFT may not use (10 atoms): 18 s on 4 vCPUs (AMD EPYC).", "r²SCAN single point, 9 runs: from 8 s (10 atoms, 243 k-points, light settings) to 38 s (20 atoms, 100 k-points, spin-polarised, light settings) on 4 vCPUs (AMD EPYC), summing to 2.4 min.", "r²SCAN single point, 2 runs (20 atoms, 100 k-points, spin-polarised, light settings): 14 to 16 s each on 16 vCPUs (AMD EPYC).", "r²SCAN relaxation (10 atoms, 243 k-points, 5 steps): 17 s on 4 vCPUs (AMD EPYC).", "r²SCAN single point with band energies (10 atoms, 288 k-points, bands at 157 k-points): 11 s on 16 vCPUs (AMD EPYC).", "Together these used 23 vCPU-minutes."]}}